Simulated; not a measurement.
{"formula": "KZn3(CO3)4", "space_group": "R32", "property": "relaxed structure and formation energy", "method": {"name": "r²SCAN", "program": "dft", "known_error": "On oxides and halides in our tests, it missed measured formation enthalpies by 0.07 eV per atom and volumes by 1% on average. Its competing phases and elements may have used any of our builds. Put on one zero, their energies agreed within 0.13 meV per atom in nine of ten, but about one magnetic run in fifty ended in another state."}, "notes": ["A learned potential took the relaxation's first steps, and DFT finished it. No distortion of lower symmetry was looked for, except any that an order of spins or orbitals brings, so the crystal may be unstable against one.", "The hull is built from a list of measured and predicted phases of these elements, in the same method. Most of those were relaxed by a learned potential and then loosely by DFT, which in a few left the potential's cell as it was.", "The states at the Fermi level are averaged over about 0.1 eV.", "A label such as C1 counts that element's sites, in the structure's order.", "The formation energy is relative to bcc K, hcp Zn, graphite and O₂ molecules.", "Our list of phases has no other structure of this formula, so none was compared.", "Without a U, r²SCAN can turn an insulating oxide or halide with moments into a metal.", "r²SCAN can give a metal moments that are too large, or that the real one lacks, and can choose the wrong order."], "caution": "Some of these results are doubtful; see the notes after them.", "values": {"formation_energy_eV_per_atom": -1.517, "energy_above_hull_meV_per_atom": 62, "cohesive_energy_eV_per_atom": 5.01, "band_gap_eV": 0.0, "states_at_fermi_level_per_eV_per_atom": 0.28, "unenhanced_sommerfeld_coefficient_mJ_per_K2_per_mol_of_atoms": 0.66, "density_g_per_cm3": 3.69, "volume_Å3_per_atom": 10.69, "magnetic_order": "ferromagnetic", "kind_of_order_is_decided_in_this_method": false, "net_moment_μB_per_formula_unit": 1.0, "dimensions_of_bonding": 3, "is_polar": false, "nearest_neighbours_Å": {"C–O": 1.27, "Zn–O": 2.01, "K–O": 2.57}, "neighbours": {"K": "6 O at 2.57 Å [KO₆ trigonal prism; 6 more O at 3.20 Å]", "Zn": "6 O (2 at 2.01 and 4 at 2.14 Å) [ZnO₆ octahedron, angles 75 to 98°]", "C1 and C2": "3 O at 1.27 to 1.30 Å", "O1 and O2": "1 C at 1.28 to 1.30 Å and 2 Zn at 2.14 Å", "O3": "1 C at 1.27 Å, 1 Zn at 2.01 Å (C–O–Zn 141°) and 1 K at 2.57 Å"}, "shortest_distances_of_other_pairs_Å": {"Zn–Zn": 3.4, "K–Zn": 3.88}, "lowest_mixture_of_other_formulas": [{"formula": "ZnCO3", "space_group": "R-3c", "share_of_atoms": 0.75, "formation_energy_eV_per_atom": -1.574, "structure_is_from": "the Materials Project"}, {"formula": "K2C2O5", "space_group": "P2_1", "share_of_atoms": 0.225, "formation_energy_eV_per_atom": -1.768, "structure_is_from": "our own calculations"}, {"formula": "O2", "space_group": "C2/m", "share_of_atoms": 0.025, "formation_energy_eV_per_atom": -0.028, "structure_is_from": "the Materials Project"}], "energy_above_that_mixture_meV_per_atom": 62}, "structure": {"cell": {"a": 9.552, "c": 8.119}, "sites": [["K", "3a", 0, 0, 0], ["Zn", "9d", 0.5425, 0, 0], ["C", "3b", 0, 0, 0.5], ["C", "9e", 0.4567, 0, 0.5], ["O", "9e", 0.5933, 0, 0.5], ["O", "9e", 0.8656, 0, 0.5], ["O", "18f", 0.0042, 0.2074, 0.2041]], "relaxed_in": "r²SCAN", "before_relaxation": {"source": "a calculated one from the Alexandria database", "space_group": "R32", "cell": {"a": 9.684, "c": 8.312}, "sites": [["K", "3a", 0, 0, 0], ["Zn", "9d", 0.5411, 0, 0], ["C", "3b", 0, 0, 0.5], ["C", "9e", 0.4579, 0, 0.5], ["O", "9e", 0.594, 0, 0.5], ["O", "9e", 0.8661, 0, 0.5], ["O", "18f", 0.0023, 0.206, 0.2041]]}}, "notes_on_the_results": {"notes": ["Through its 6 O, Zn shares edges with 2 Zn, and corners with 6 C. Through its 3 O, C1 shares corners with 6 Zn. Through its 3 O, C2 shares corners with 4 Zn. That count leaves out K.", "The magnetic order is undecided, since the lowest states are too close to rank with confidence.", "Its Fermi level lies about 0.2 eV below a gap of about 4.8 eV, with 1 hole between them for every 20 atoms. A functional without exact exchange, or a high symmetry, can spread out a carrier that the real crystal traps."]}, "run_times": {"relaxation_and_ground_state": ["The learned potential PET-MAD, first guess at the structure, which DFT may not use (20 atoms): 16 s on 4 vCPUs (AMD EPYC).", "r²SCAN single point, 6 runs (20 atoms): from 27 s (100 k-points, light settings) to 44 s (112 k-points, spin-polarised, light settings) on 4 vCPUs (Intel Xeon), summing to 3.5 min.", "r²SCAN single point, 8 runs: from 17 s (20 atoms, 486 k-points) to 32 s (20 atoms, 448 k-points, spin-polarised) on 16 vCPUs (Intel Xeon), summing to 3.1 min.", "r²SCAN relaxation, 2 runs (20 atoms, 176 k-points): 16 s (5 steps) and 30 s (spin-polarised, 6 steps) on 16 vCPUs (Intel Xeon).", "r²SCAN single point with band energies, 2 runs (20 atoms, 448 k-points, spin-polarised): 37 s (bands at 37 k-points) and 44 s (bands at 131 k-points) on 16 vCPUs (Intel Xeon).", "Together these used 98 vCPU-minutes."]}}